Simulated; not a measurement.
{"formula": "La3P2S", "space_group": "P-3m1", "property": "optical response and colour of a metal", "method": {"name": "r²SCAN+rVV10", "program": "dft", "known_error": "In our tests on 21 metals, its reflectance near 633 nm missed the measured one by 4 percentage points in the median, but by 19 to 28 in copper, TiN and AuAl₂, and in an earlier test by 38 in VN."}, "notes": ["The spectrum is that of independent particles, without local fields or spin–orbit coupling. The free electrons' damping isn't calculated, but taken as 0.1 eV. The transitions between bands are smeared by 0.1 eV, and their lifetimes, which would smooth peaks and dips, are left out.", "A reflectance is a flat surface's at normal incidence, and the colour is that of its mirror reflection in daylight. They and ε are means over polarisations. The film is free-standing and has that mean ε, and the sunlight is AM1.5G. The sphere is far smaller than the wavelength, and a value for a range is a mean over photon energy.", "r²SCAN+rVV10 misplaces the f levels of La, so the transitions from or to them are unreliable.", "The lowest plasmon is taken as the first energy at which ε₁ rises through zero with an ε₂ under 2, or under 5 if that zero is sharp. The strongest peak of energy loss can lie far higher."], "caution": "The crystal's structure or ground state is in some doubt; see the notes after the results.", "structure": {"cell": {"a": 4.237, "c": 10.374}, "sites": [["La", "1a", 0, 0, 0], ["La", "2d", "1/3", "2/3", 0.3288], ["P", "2d", "1/3", "2/3", 0.8291], ["S", "1b", 0, 0, 0.5]], "relaxed_in": "r²SCAN+rVV10", "starting_structure": "a calculated one from the Open Quantum Materials Database"}, "values": {"unscreened_plasma_energy_of_free_electrons_eV": 3.68, "least_unscreened_plasma_energy_over_polarisations_eV": 3.4, "polarisation_of_plasmon_and_onset": "across c", "lowest_plasmon_eV": 1.27, "interband_onset_eV": null, "width_of_clear_window_above_plasmon_eV": 0.5, "reflectance_percent": {"450 nm": 28, "550 nm": 28, "633 nm": 25, "650 nm": 24}, "permittivity_at_633_nm": {"ε1": 8.2, "ε2": 2.7}, "interband_ε2": {"0.5 eV": 2.6, "0.75 eV": 0.58, "1 eV": 0.23, "1.25 eV": 0.13, "1.5 eV": 0.09, "2 eV": 2.9, "3 eV": 5.5, "5 eV": 6.4}, "colour_CIELAB": {"L*": 60, "a*": -4, "b*": 0, "C*": 4}, "sunlight_absorbed_by_an_opaque_piece_percent": 63, "daylight_through_a_10_nm_film_percent": 57, "width_of_hyperbolic_range_eV": 0.0, "absorption_of_a_small_sphere_in_water_um2_per_um3": {"400 to 700 nm": 9.1, "700 to 1350 nm": 17}, "mean_interband_ε2_from_800_to_2500_nm": 0.48}, "ground_state": {"method": "r²SCAN+rVV10", "program": "dft", "energy_above_hull_meV_per_atom": 10, "magnetic_order": "none"}, "notes_on_the_results": {"notes": ["The free electrons' plasma energy is 3.68 eV (3.8 across c and 3.4 along c). The plasmon is given for light polarised across c, where the crystal conducts best. With the transitions between bands, the lowest plasmon lies at 1.27 eV, where that polarisation's ε₁ rises through zero and ε₂, with the free electrons' part, is 0.82. By axis, the lowest plasmons are: 1.27 eV across c and 1.31 eV along c.", "Up to 8 eV, the mean ε₂ of the transitions between bands has local peaks of 9.5 at 4.4 eV and 8.3 at 6.6 eV. For light polarised across c, the ε₂ of the transitions between bands is already over 1 at 0.3 eV, the lowest energy that is looked at, so no onset is given. But it falls under 1 higher up. Counting only energies below 5 eV, it stays there longest from 0.49 eV, and that stretch ends at 1.77 eV. It stays under 1 from the plasmon up to 1.77 eV, which is a clear window of 0.50 eV.", "Between 0.5 and 5 eV, a small sphere of it in water absorbs with its most prominent peak at 1.11 eV, where its cross-section for each volume is 93 μm² per μm³ and ε is −3.2 + 1.2i for the polarisation that absorbs most. The sphere's plasmon needs ε₁ near −3.5 and a small ε₂.", "From 6.95 eV to 7.12 eV, ε₁ is negative for one polarisation and positive for another, and that is the widest of several such stretches. But to count as hyperbolic it has to be larger in size than ε₂ in both, and no such range is 0.05 eV wide. Within that stretch it comes nearest at 7.04 eV, where ε is −0.65 + 7.7i across c and 0.20 + 7.2i along c.", "The remaining notes are on the crystal's structure and ground state.", "The crystal lies 10 meV per atom above another structure of this formula, one from Alexandria in space group Immm."]}, "run_times": {"this_property": ["r²SCAN+rVV10 single point with independent-particle optics (6 atoms, 450 k-points, 106 bands, k·p interpolation between the k-points): 1.8 min on 4 vCPUs (Intel Xeon)."]}}